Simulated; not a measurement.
{"material": "Ni2Ge", "space_group": "P6_3/mmc (194)", "method": "Plane-wave PAW DFT in our DFT code, on a perfect, fully ordered crystal, which may really be disordered, or stable only at another pressure or temperature. The main method, r²SCAN, relaxed it at 0 K within its space group, and searched its primitive cell for a lower electronic or magnetic state. Its Fermi surface is in r²SCAN, PBEsol, LAK (the meta-GGA of Lebeda, Aschebrock and Kümmel), HSE06 and r²SCAN with spin–orbit coupling, all from that structure and any moments, with no further search. Spin–orbit coupling is left out unless it's named. The interpolated bands were cut into sheets at a row of energies, for a thermal mean at 295 K, and Chambers's formula was summed over the electrons' semiclassical orbits on them, without magnetic breakdown. Except in any section on phonons, the scattering isn't calculated. Every state is assumed to have either the same mean free path λ or the same relaxation time, whose size then cancels from the weak-field Hall coefficient. In r²SCAN with spin–orbit coupling the sheets are the program's coarser ones, since the run with the usual ones failed. The Hall tensors for assumed scattering in r²SCAN with spin–orbit coupling, at 295 K, and any bands' parts of them, come instead from further runs, in which our own code summed the weak-field limit of Chambers's formula over the sheets' triangles, with no orbits. Those sheets were cut at the usual accuracy, though in r²SCAN with spin–orbit coupling without the program's optional refinement.", "definitions": "The Hall tensor R is that of E = (R B) × J, and is negative for electrons. Its mean is a third of its trace. The Hall density is 1/|eR|, from that mean, and counts the carriers only for a single round pocket. ρλ is the resistivity times an equal path, and its mean is that of the mean conductivity. The Hall mobility is the size of the mean R over the mean resistivity, so in an anisotropic metal it mixes directions. It's left out where the anisotropy is extreme, or puts it above the mobility for every choice of axes. The ballistic conductance is per area of the named plane. x lies along a, y in the plane of a and b, and z at right angles to both.", "tests": "Our tests, as shares of a Hall tensor's largest component (or of 0.5e-10 m³/C, if that is more), for assumed scattering: in the main method, finer meshes and sheets moved about 4,000 metals' tensors at 0 K by a median 0.3%, about one in 100 by over 10%, and the worst by 56%. Our own sum over the triangles stands in for the orbits where the usual sheets failed, where ρλ differs over tenfold between directions, or where the tensors at 0 and 295 K lie very far apart. In PBEsol, VASP with BoltzTraP2 repeated 131 cells of up to 8 atoms within a median 2.5% for equal paths and 5% for equal times, though a tenth were over about 20% off, and the worst 73%. The finer settings moved the mean transverse magnetoresistance at 100 T nm by a median 0.3% of itself and up to 20%, where it's over 0.001%. HSE06's k-mesh is twice as coarse as the others', and neither it nor the phonons' meshes were tested.", "lab_check": "Our Hall coefficients missed their lab check, which was fixed beforehand for equal paths. In 15 nonmagnetic compounds at room temperature, two of them silicides and none an aluminide, the main method's differed from the measured ones by a median 59%, with one sign wrong, and 5 of 14 elements' signs were wrong too. For equal times the compounds' differed by 57%, with no sign wrong. With the phonons' own scattering they differed by 39%, with no sign wrong, in the 14 that gave a value. Most of the measurements are of films or were read off figures, and three doubtful ones were left out. Other studies of three of our worst misses, which we looked for only afterwards, differ from those used by up to tenfold and lie nearer to ours, so these figures may overstate our errors up to twofold.", "series": ["The Ge–Ni system: Hall coefficients", "Crystals in P6_3/mmc with 2+2 Ni and 2 X in the primitive cell: Hall coefficients"], "doubts": ["Some of these results are doubtful; see the notes after them."], "with_the_phonons'_scattering": {"method": "The linearised Boltzmann equation was solved at 295 K, at each functional's own 0 K lattice and without spin–orbit coupling, with harmonic phonons and their couplings from density-functional perturbation theory. It leaves out thermal expansion, anharmonicity, defects and all other scattering. The mean free path is ρλ over the resistivity, averaged over three axes.", "no_result": {"r²SCAN": "Its harmonic phonons have imaginary modes, of up to 5.2i meV, beside which the scattering has no converged value."}}, "Hall_coefficient_at_295_K_for_assumed_scattering_1e-10_m3_C": {"r²SCAN": {"equal_mean_free_paths": {"field along a": 0.569, "field along c": 0.901, "mean": 0.68}, "equal_relaxation_times": {"field along a": 0.352, "field along c": 1.85, "mean": 0.85}}, "PBEsol": {"equal_mean_free_paths": {"field along a": 0.537, "field along c": 0.767, "mean": 0.614}, "equal_relaxation_times": {"field along a": 0.343, "field along c": 1.8, "mean": 0.83}}, "LAK": {"equal_mean_free_paths": {"field along a": 0.56, "field along c": 1.05, "mean": 0.723}, "equal_relaxation_times": {"field along a": 0.359, "field along c": 1.96, "mean": 0.892}}, "HSE06": {"equal_mean_free_paths": {"field along a": 0.716, "field along c": 1.08, "mean": 0.836}, "equal_relaxation_times": {"field along a": 0.47, "field along c": 1.73, "mean": 0.889}}, "r²SCAN with spin–orbit coupling": {"equal_mean_free_paths": {"field along a": 0.622, "field along c": 0.887, "mean": 0.71}, "equal_relaxation_times": {"field along a": 0.512, "field along c": 1.78, "mean": 0.934}}}, "its_mean_for_equal_paths": {"sign": "All 5 methods with a value have it positive, though they share that assumption.", "range_across_methods_1e-10_m3_C": 0.222, "as_percent_of_their_mean_size": 31.0}, "from_that_mean": {"r²SCAN": {"sign": "as of holes", "Hall_density_1e22_per_cm3": 9.18, "Hall_density_per_atom": 1.06, "Hall_mobility_for_each_nm_of_path_cm2_V_s": 0.807}, "PBEsol": {"sign": "as of holes", "Hall_density_1e22_per_cm3": 10.2, "Hall_density_per_atom": 1.17, "Hall_mobility_for_each_nm_of_path_cm2_V_s": 0.735}, "LAK": {"sign": "as of holes", "Hall_density_1e22_per_cm3": 8.63, "Hall_density_per_atom": 0.992, "Hall_mobility_for_each_nm_of_path_cm2_V_s": 0.847}, "HSE06": {"sign": "as of holes", "Hall_density_1e22_per_cm3": 7.46, "Hall_density_per_atom": 0.859, "Hall_mobility_for_each_nm_of_path_cm2_V_s": 0.993}, "r²SCAN with spin–orbit coupling": {"sign": "as of holes", "Hall_density_1e22_per_cm3": 8.79, "Hall_density_per_atom": 1.01, "Hall_mobility_for_each_nm_of_path_cm2_V_s": 0.836}}, "by_band_in_r²SCAN_for_equal_paths": {"about": "The bands near the Fermi level, upwards in energy, but for those with next to no part. Two that a screw axis sticks together on a face of the zone count as one.", "bands": [{"percent_of_the_conductivity": 46.3, "part_of_the_mean_Hall_coefficient_1e-10_m3_C": 0.605}, {"percent_of_the_conductivity": 53.7, "part_of_the_mean_Hall_coefficient_1e-10_m3_C": 0.075}]}, "magnetoresistance": {"about": "The rise of the resistivity in a field, in % and to no finer than 0.001, for equal paths. It depends only on the field times the path. A mean is over fields and currents along x, y and z. These values have no lab check.", "transverse_mean": {"r²SCAN": {"100 T nm": 0.74, "1000 T nm": 20.0}, "PBEsol": {"100 T nm": 0.72, "1000 T nm": 20.0}, "LAK": {"100 T nm": 0.76, "1000 T nm": 20.0}, "HSE06": {"100 T nm": 0.73, "1000 T nm": 20.0}, "r²SCAN with spin–orbit coupling": {"100 T nm": 0.83, "1000 T nm": 25.0}}, "longitudinal_mean": {"r²SCAN": {"100 T nm": 0.41, "1000 T nm": 11.0}, "PBEsol": {"100 T nm": 0.45, "1000 T nm": 12.0}, "LAK": {"100 T nm": 0.37, "1000 T nm": 9.3}, "HSE06": {"100 T nm": 0.36, "1000 T nm": 9.1}, "r²SCAN with spin–orbit coupling": {"100 T nm": 0.38, "1000 T nm": 10.0}}, "in_r²SCAN_at_100_T_nm": {"field along x": {"current along x": 0.33, "current along y": 0.53, "current along z": 0.79}, "field along y": {"current along x": 0.53, "current along y": 0.33, "current along z": 0.79}, "field along z": {"current along x": 0.91, "current along y": 0.91, "current along z": 0.56}}}, "Fermi_surface": {"r²SCAN": {"rho_lambda_1e-16_ohm_m2": {"along a": 7.54, "along c": 11.0, "mean": 8.42}, "mean_speed_1e5_m_s": 4.99, "ballistic_conductance_1e15_S_m2": {"(0001)": 0.776, "(10-10)": 0.963, "(11-20)": 0.946, "(10-11)": 0.899}}, "PBEsol": {"rho_lambda_1e-16_ohm_m2": {"along a": 7.38, "along c": 11.4, "mean": 8.35}, "mean_speed_1e5_m_s": 4.76, "ballistic_conductance_1e15_S_m2": {"(0001)": 0.765, "(10-10)": 0.978, "(11-20)": 0.962, "(10-11)": 0.907}}, "LAK": {"rho_lambda_1e-16_ohm_m2": {"along a": 7.8, "along c": 10.5, "mean": 8.54}, "mean_speed_1e5_m_s": 5.01, "ballistic_conductance_1e15_S_m2": {"(0001)": 0.786, "(10-10)": 0.939, "(11-20)": 0.919, "(10-11)": 0.887}}, "HSE06": {"rho_lambda_1e-16_ohm_m2": {"along a": 7.9, "along c": 9.7, "mean": 8.42}, "mean_speed_1e5_m_s": 7.13, "ballistic_conductance_1e15_S_m2": {"(0001)": 0.825, "(10-10)": 0.935, "(11-20)": 0.911, "(10-11)": 0.903}}, "r²SCAN with spin–orbit coupling": {"rho_lambda_1e-16_ohm_m2": {"along a": 7.54, "along c": 11.4, "mean": 8.5}, "mean_speed_1e5_m_s": 4.91, "ballistic_conductance_1e15_S_m2": {"(0001)": 0.756, "(10-10)": 0.958, "(11-20)": 0.942, "(10-11)": 0.892}}}, "at_0_K": {"Hall_coefficient_1e-10_m3_C": {"r²SCAN": {"equal_mean_free_paths": {"field along a": 0.624, "field along c": 1.03, "mean": 0.76}, "equal_relaxation_times": {"field along a": 0.356, "field along c": 1.87, "mean": 0.859}}}, "largest_change_of_a_component_with_finer_meshes_and_sheets_in_r²SCAN": {"equal_mean_free_paths": {"1e-10_m3_C": 0.001, "percent_of_the_largest_component": 0.1}, "equal_relaxation_times": {"1e-10_m3_C": 0.002, "percent_of_the_largest_component": 0.1}}}, "copper_calculated_likewise": {"Hall_coefficient_at_295_K_1e-10_m3_C": {"with_the_phonons'_scattering": {"r²SCAN": -0.399, "PBEsol": -0.389, "RPBE": -0.477}, "equal_mean_free_paths": {"r²SCAN": -0.357, "PBEsol": -0.358, "LAK": -0.35, "HSE06": -0.375}, "equal_relaxation_times": {"r²SCAN": -0.452, "PBEsol": -0.453, "LAK": -0.444, "HSE06": -0.472}}, "transverse_magnetoresistance_at_100_T_nm_percent": {"r²SCAN": 0.027, "PBEsol": 0.027, "LAK": 0.027, "HSE06": 0.028}}, "structure_in_r²SCAN": {"conventional_cell": {"lengths_A": [3.9783, 3.9783, 5.0359], "angles_deg": [90.0, 90.0, 120.0]}, "primitive_vectors_A": [[3.9783, 0.0, 0.0], [-1.9892, 3.4453, 0.0], [0.0, 0.0, 5.0359]], "fractional_sites": [["Ni", 0.0, 0.0, 0.0], ["Ni", 0.0, 0.0, 0.5], ["Ni", 0.3333, 0.6667, 0.25], ["Ni", 0.6667, 0.3333, 0.75], ["Ge", 0.3333, 0.6667, 0.75], ["Ge", 0.6667, 0.3333, 0.25]]}, "notes_on_the_results": {"doubts": ["In HSE06 the program warned of a possible lower state, with a gap or unpaired spins, though true metals can get that warning too. None was searched for.", "Its lattice has imaginary harmonic phonons at 295 K in r²SCAN, of up to 5.2i meV. Whether the real crystal keeps this structure wasn't calculated."]}, "run_times": ["r²SCAN relaxation of the crystal, with a search for lower electronic states, in our DFT code (6 atoms): 72 s on 32 vCPUs (AMD EPYC 9755).", "r²SCAN Fermi sheets at 295 K, with their orbits in a magnetic field, in our DFT code (6 atoms): 176 s on 16 vCPUs (AMD EPYC).", "r²SCAN Fermi sheets at 0 K, with their orbits in a magnetic field, in our DFT code, 2 runs (6 atoms): 17 to 49 s each on 16 vCPUs (AMD EPYC, Intel Xeon).", "PBEsol Fermi sheets at 295 K, with their orbits in a magnetic field, in our DFT code (6 atoms): 135 s on 16 vCPUs (Intel Xeon).", "LAK Fermi sheets at 295 K, with their orbits in a magnetic field, in our DFT code (6 atoms): 116 s on 16 vCPUs (AMD EPYC).", "HSE06 Fermi sheets at 295 K, with their orbits in a magnetic field, in our DFT code (6 atoms): 131 s on 16 vCPUs (AMD EPYC).", "r²SCAN with spin–orbit coupling Fermi sheets at 295 K, with their orbits in a magnetic field, in our DFT code, in which at least one calculation stopped for want of memory: 55 s on 16 vCPUs (AMD EPYC).", "r²SCAN with spin–orbit coupling Fermi sheets at 295 K, with their orbits in a magnetic field, in our DFT code (6 atoms): 30 s on 16 vCPUs (AMD EPYC).", "r²SCAN phonons and their Hall coefficient, in our DFT code (6 atoms): 1,142 s on 32 vCPUs (Intel Xeon).", "r²SCAN with spin–orbit coupling Fermi sheets at 295 K, for the sum over their triangles, in our DFT code (6 atoms): 53 s on 16 vCPUs (AMD EPYC)."]}